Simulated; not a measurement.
{"formula": "MgZnS2", "space_group": "P-4m2", "property": "infrared spectrum", "method": {"name": "r²SCAN, from the harmonic vibrations at Γ and the Born charges", "program": "dft", "known_error": "In our tests of r²SCAN on 200 measured infrared and Raman lines of 41 crystals, half of the frequencies were within 1.6% and nine in ten within 7%, soft ones worst, but no intensity was compared with a measurement."}, "notes": ["By symmetry, the optical modes are A1, seen in Raman spectra alone; and 2B2 + 3E, seen in both Raman and infrared spectra.", "Only a few kinds of bond are examined in naming a mode's motion, so it may also stretch others.", "The lines are at their harmonic, transverse frequencies. Stability away from Γ wasn't calculated. Intensities are areas, averaged over directions and for a mole of the formula as it's written. A relative one has the largest as 100, and is null where symmetry forbids the line. Brackets give the direction of the field that is absorbed. Only the main shares of the kinetic energy are given.", "The remaining notes are on the crystal's structure and ground state.", "The gap in r²SCAN is typically 20 to 30% too narrow, by our tests."], "caution": "Some of these results are doubtful; see the notes after them.", "structure": {"cell": {"a": 3.901, "c": 5.545}, "sites": [["Mg", "1a", 0, 0, 0], ["Zn", "1c", 0.5, 0.5, 0.5], ["S", "2g", 0, 0.5, 0.2626]], "relaxed_in": "r²SCAN", "starting_structure": "a calculated one from the Materials Project"}, "values": {"infrared_active_lines": 5, "strongest_line_cm-1": 272, "its_intensity_km_per_mol": 463, "total_intensity_km_per_mol": 1324, "highest_polar_longitudinal_frequency_cm-1": 423, "lines": [{"frequency_cm-1": 109, "symmetry": "E (⊥ c)", "relative_intensity": 0, "raman_active": true, "kinetic_energy": "Zn 35%, S 35%, Mg 31%"}, {"frequency_cm-1": 238, "symmetry": "B2 (∥ c)", "relative_intensity": 20, "raman_active": true, "kinetic_energy": "Zn 57%, S 33%", "motion": "stretches Zn–S"}, {"frequency_cm-1": 272, "symmetry": "E (⊥ c)", "relative_intensity": 100, "raman_active": true, "kinetic_energy": "S 75%, Zn 23%", "motion": "stretches Zn–S"}, {"frequency_cm-1": 310, "symmetry": "A1", "relative_intensity": null, "raman_active": true, "kinetic_energy": "S 100%"}, {"frequency_cm-1": 351, "symmetry": "B2 (∥ c)", "relative_intensity": 80, "raman_active": true, "kinetic_energy": "Mg 75%, S 25%", "motion": "stretches Mg–S"}, {"frequency_cm-1": 351, "symmetry": "E (⊥ c)", "relative_intensity": 85, "raman_active": true, "kinetic_energy": "Mg 52%, S 48%", "motion": "stretches Mg–S"}]}, "ground_state": {"method": "r²SCAN", "program": "dft", "energy_above_hull_meV_per_atom": 31, "magnetic_order": "none"}, "notes_on_the_results": {"notes": ["The second strongest line, at 351 cm⁻¹, is 85% as strong as the strongest, so a small error could make them change places.", "The Born charges, as means over directions and each element's atoms, are 1.93 for Mg, 1.97 for Zn and −1.95 for S."]}, "run_times": {"this_property": ["r²SCAN DFPT Γ-point phonons, permittivity and Born charges with their ground state (4 atoms, 96 k-points, further k-points of its own for the field's response): 24 s on 4 vCPUs (Intel Xeon 6975P-C)."]}}